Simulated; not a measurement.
{"formula": "MnICl3", "space_group": "P2_1/c", "property": "Bader charges", "method": {"name": "r²SCAN+U+rVV10 (U = 1.7 eV on Mn), with Bader's analysis of the density", "program": "our DFT code", "known_error": "In our tests on over 100 crystals, our DFT code's and VASP's mean charges of an element differed by 0.01 e in the median, and by about 0.3 e at most, in perchlorates, where our DFT code's match a calculation with all the electrons."}, "notes": ["Sites are numbered by element in the order of the structure's list, and are given only where an element's atoms differ by 0.05 e or more.", "A Bader charge is not an oxidation state: in a salt it's usually smaller, and in an alloy it also counts how the atoms share the space.", "Our own script averages the atoms' charges, and gives any maximum of the density on a bond between two like atoms of a non-metal or metalloid to those atoms.", "Electrons between the atoms, as in an electride, count as an atom's unless the density has a maximum there.", "The values leave out spin–orbit coupling.", "The remaining notes are on the crystal's structure and ground state.", "r²SCAN+U+rVV10 can choose the wrong magnetic order, or give one to a crystal that really has none."], "caution": "The crystal's structure or ground state is in some doubt; see the notes after the results.", "structure": {"cell": {"a": 10.352, "b": 6.024, "c": 9.507, "beta": 112.55}, "sites": [["Mn", "4e", 0.0626, 0.2445, 0.1084], ["I", "4e", 0.4332, 0.6826, 0.9292], ["Cl", "4e", 0.0602, 0.4438, 0.859], ["Cl", "4e", 0.1562, 0.5773, 0.542], ["Cl", "4e", 0.278, 0.1192, 0.7425]], "relaxed_in": "r²SCAN+U+rVV10 (U = 1.7 eV on Mn)", "starting_structure": "a calculated one from the Alexandria database"}, "values": {"mean_charges_e": {"Mn": 1.56, "I": 0.21, "Cl": -0.59}, "charges_of_unlike_sites_e": {"Cl1": -0.65, "Cl2": -0.55, "Cl3": -0.56}, "mean_basin_volumes_Å3": {"Mn": 10.0, "I": 43.0, "Cl": 27.9}}, "ground_state": {"method": "r²SCAN+U+rVV10", "program": "our DFT code", "energy_above_hull_meV_per_atom": 94, "magnetic_order": "antiferromagnetic", "kind_of_order_is_decided_in_this_method": false}, "notes_on_the_results": {"notes": ["The remaining notes are on the crystal's structure and ground state.", "The crystal's relaxation moved far from the starting structure.", "The magnetic order is undecided, since the lowest states are too close to rank with confidence.", "The crystal comes out as a metal with its U, which suits insulators: a U favours moments, and an order of charges or orbitals that would open a gap can be missed.", "Spin–orbit coupling takes the ground state's density of states at the Fermi level from 0.28 to 0.37 per eV per atom."]}, "run_times": {"this_property": ["Our DFT code, r²SCAN+U+rVV10 single point with Bader charges (20 atoms, 168 k-points, spin-polarised): 5.3 min on 16 vCPUs (Intel Xeon)."]}}